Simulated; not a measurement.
{"formula": "Na2CaCdF6", "space_group": "P2_1/c", "property": "electric field gradients and quadrupole couplings", "method": {"name": "r²SCAN", "program": "dft", "known_error": "In our tests on 74 crystals, 83 quadrupole couplings of various elements lay typically 10% from the measured ones, and within 25% four times in five, though small ones can be far off."}, "notes": ["The gradients are for atoms at rest. Vzz is the tensor's principal value of largest size. A coupling is the size of eQVzz/h, for the isotope's tabulated quadrupole moment Q (Stone, IAEA, INDC(NDS)-0833, 2021). A site's number counts its element's sites in the structure's order.", "The remaining notes are on the crystal's structure and ground state.", "The gap of a halide in r²SCAN is typically 25 to 35% too narrow, by our tests."], "structure": {"cell": {"a": 5.718, "b": 5.945, "c": 10.034, "beta": 124.42}, "sites": [["Na", "4e", 0.2623, 0.0557, 0.7517], ["Ca", "2a", 0, 0, 0], ["Cd", "2d", 0.5, 0, 0.5], ["F", "4e", 0.1138, 0.0803, 0.2505], ["F", "4e", 0.2546, 0.6841, 0.0738], ["F", "4e", 0.3931, 0.1843, 0.0708]], "relaxed_in": "r²SCAN", "starting_structure": "a calculated one from the Alexandria database"}, "values": {"sites": {"Na": {"Vzz_1e21_V_per_m2": -1.09, "asymmetry": 0.25, "Vzz_axis": "at 40° to its shortest bond (to F)", "isotope": "23Na", "quadrupole_coupling_size_MHz": 2.75, "highest_NQR_line_MHz": 1.39}, "Ca": {"Vzz_1e21_V_per_m2": 1.53, "asymmetry": 0.17, "isotope": "43Ca", "quadrupole_coupling_size_MHz": 1.51, "highest_NQR_line_MHz": 0.322}, "Cd": {"Vzz_1e21_V_per_m2": 4.1, "asymmetry": 0.12}, "F1": {"Vzz_1e21_V_per_m2": 3.68, "asymmetry": 0.23}, "F2": {"Vzz_1e21_V_per_m2": 4.31, "asymmetry": 0.16}, "F3": {"Vzz_1e21_V_per_m2": 4.33, "asymmetry": 0.16}}}, "ground_state": {"method": "r²SCAN", "program": "dft", "energy_above_hull_meV_per_atom": 49, "magnetic_order": "none"}, "run_times": {"this_property": ["r²SCAN single point with electric field gradients (20 atoms, 150 k-points): 10 s on 16 vCPUs (Intel Xeon)."]}}